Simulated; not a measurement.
{"formula": "MgHg3Se4", "space_group": "P-43m", "property": "point defect", "of": {"defect": "Hg on Mg's site"}, "method": {"name": "HSE06 supercell at one k-point, with the atoms held where r²SCAN+rVV10 left them after a search in PBEsol, and corrected for its size", "program": "VASP 6.6.1, with our DFT code for the band gap and the permittivities, and pydefect 0.10.1 for the correction"}, "notes": ["Charges from +2 to −2 were calculated, in a supercell of 48 atoms whose images lie 10.5 Å apart. There, at one mean-value k-point, away from Γ, VASP relaxed 16 defect structures with PBEsol, and then, with r²SCAN+rVV10, the best at each charge that the defect held. A relaxation stops, often at its first step in the second functional, once it is predicted to gain under 4 meV more in the first or 8 meV in the second, and that gain is counted. One that runs out of steps may have up to 50 meV left. The size correction (after Kumagai and Oba) uses a static permittivity of 18.2, from our DFT code's perturbation theory with r²SCAN. That functional gives this crystal a direct gap of only 0.33 eV, so the permittivity is a rough one, from a coarse k-mesh that avoids the points of high symmetry.", "An electron that might trap itself beside it wasn't sought. Only the nearest neighbours are listed, so longer bonds may be left out.", "The remaining notes are on the crystal's structure and ground state.", "The ground state's two gaps alone don't show whether spin–orbit coupling has inverted the bands."], "caution": "Some of these results are doubtful; see the notes after them.", "values": {"host_band_gap_eV": 0.77, "stable_charges": [0], "transition_levels": []}, "structure": {"cell": {"a": 6.089}, "sites": [["Mg", "1a", 0, 0, 0], ["Hg", "3c", 0, 0.5, 0.5], ["Se", "4e", 0.2437, 0.2437, 0.2437]], "relaxed_in": "r²SCAN+rVV10", "starting_structure": "a calculated one, made by putting other elements into a structure from the Materials Project or the Crystallography Open Database and relaxing it with the learned potential PET-OMat"}, "ground_state": {"method": "r²SCAN+rVV10", "program": "our DFT code", "energy_above_hull_meV_per_atom": 37, "magnetic_order": "none"}, "notes_on_the_results": {"notes": ["VASP then ran HSE06 on two of the defect's structures and on the perfect cell, with the atoms held. Those are the states that were stable in r²SCAN or might become so, and the hybrid hasn't tested any other charge. The valence-band top is the perfect cell's highest level, moved by r²SCAN's step from its k-point to the true top, and the gap of 0.8 eV is HSE06's by our DFT code. These values leave out spin–orbit coupling, which narrows the ground state's gap by 0.10 eV.", "The defect is neutral at every Fermi level, with no level found in the gap. No positive state was found to be stable in the gap (though the crossing (+2/0) lies only 0.05 eV inside the valence band). No negative state was found to be stable in the gap.", "Counting from the valence-band top, the study from r²SCAN+rVV10's energies, in the same gap, has no level in the gap.", "At a charge of 0, it has 4 Se at 2.67 Å, where Mg had 4 Se at 2.57 Å.", "Another form of this crystal is 1 meV per atom lower, so this one may be unstable to a distortion that this supercell can't hold.", "The remaining notes are on the crystal's structure and ground state.", "In r²SCAN+rVV10, a gap as narrow as this crystal's is often half the real one, or less."], "on_the_method": {"known_error": "This sort of defect wasn't checked systematically, but donors' levels deeper than 0.1 eV were 0.3 eV from measured ones on average, and anion vacancies' 0.5 eV."}}, "run_times": {"this_property": ["Our DFT code, r²SCAN single point, 2 runs (8 atoms): 5 s (54 k-points) and 7 s (256 k-points) on 4 vCPUs (AMD EPYC).", "Our DFT code, r²SCAN single point with band energies, 3 runs (8 atoms, 5×5×5 k-mesh): from 6 s (bands at 2 k-points) to 10 s (bands at 36 k-points) on 4 vCPUs (AMD EPYC), summing to 25 s.", "Our DFT code, HSE06 single point with band energies (8 atoms, 5×5×5 k-mesh, bands at 1 k-point): 47 s on 16 vCPUs (AMD EPYC).", "Our DFT code, r²SCAN single point with band energies (8 atoms, 5×5×5 k-mesh, bands at 4 k-points): 7 s on 4 vCPUs (AMD EPYC).", "Our DFT code, r²SCAN DFPT permittivity and Born charges with their ground state (8 atoms, 32 k-points): 3.6 min on 4 vCPUs (AMD EPYC).", "Our DFT code, r²SCAN DFPT Γ-point phonons with their ground state (8 atoms, 32 k-points): 11 min on 4 vCPUs (AMD EPYC).", "pydefect, finite-size charge corrections, 16 runs: 2 to 3 s each on 4 vCPUs, summing to 41 s.", "Its runs, timed or not, include those on the perfect crystal, and the semilocal search for the defect's structures."]}}